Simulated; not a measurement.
{"formula": "Zr4TiTe8", "space_group": "R-3m", "property": "relaxed structure and formation energy", "method": {"name": "r²SCAN+rVV10", "program": "dft"}, "notes": ["A learned potential took the relaxation's first steps, and DFT finished it. No distortion of lower symmetry was looked for, except any that an order of spins or orbitals brings, so the crystal may be unstable against one.", "The values with spin–orbit coupling rest on a further run, with no atom moved and the spins started along c. All the others leave it out.", "The hull is built from a list of measured and predicted phases of these elements, in the same method. Most of those were relaxed by a learned potential and then loosely by DFT, which in a few left the potential's cell as it was.", "In our tests the cohesive energies of 22 transition metals missed by 0.4 eV per atom on average, and a compound carries its elements' errors in proportion.", "The states at the Fermi level are averaged over about 0.1 eV.", "A label such as Zr1 counts that element's sites, in the structure's order.", "The formation energy is relative to ω-Zr (lower in r²SCAN+rVV10 than its usual form), ω-Ti (lower in r²SCAN+rVV10 than its usual form) and trigonal Te.", "r²SCAN+rVV10 can give a metal moments that are too large, or that the real one lacks, and can choose the wrong order."], "values": {"formation_energy_eV_per_atom": -0.999, "energy_above_hull_meV_per_atom": 53, "cohesive_energy_eV_per_atom": 4.76, "band_gap_eV": 0.0, "states_at_fermi_level_per_eV_per_atom": 0.45, "unenhanced_sommerfeld_coefficient_mJ_per_K2_per_mol_of_atoms": 1.05, "density_g_per_cm3": 6.4, "volume_Å3_per_atom": 28.6, "magnetic_order": "antiferromagnetic", "kind_of_order_is_decided_in_this_method": true, "net_moment_μB_per_formula_unit": 0.0, "formation_energy_with_spin_orbit_eV_per_atom": -0.991, "band_gap_with_spin_orbit_eV": 0.0, "states_at_fermi_level_with_spin_orbit_per_eV_per_atom": 0.45, "dimensions_of_bonding": 3, "is_polar": false, "nearest_neighbours_Å": {"Ti–Te": 2.82, "Zr–Te": 2.89}, "neighbours": {"Zr1": "6 Te at 2.89 Å [ZrTe₆ octahedron, angles 85 to 95°]", "Zr2": "6 Te (2 at 2.89 and 4 at 2.93 Å) [ZrTe₆ octahedron, angles 86 to 94°]", "Ti": "6 Te at 2.82 Å [TiTe₆ octahedron]", "Te1": "3 Zr at 2.89 Å", "Te2": "1 Ti at 2.82 Å and 3 Zr (1 at 2.89 and 2 at 2.93 Å)"}, "shortest_distances_of_other_pairs_Å": {"Zr–Zr": 3.99}, "lowest_mixture_of_other_formulas": [{"formula": "Zr5Te8", "space_group": "C2/m", "share_of_atoms": 0.667, "formation_energy_eV_per_atom": -1.08, "structure_is_by_analogy": true}, {"formula": "Ti3Te4", "space_group": "C2/m", "share_of_atoms": 0.179, "formation_energy_eV_per_atom": -0.875, "structure_is_from": "the Materials Project"}, {"formula": "ZrTe2", "space_group": "P-3m1", "share_of_atoms": 0.154, "formation_energy_eV_per_atom": -1.057, "structure_is_from": "the Materials Project"}], "energy_above_that_mixture_meV_per_atom": 40}, "structure": {"cell": {"a": 7.971, "c": 20.267}, "sites": [["Zr", "3a", 0, 0, 0], ["Zr", "9e", 0.5, 0, 0], ["Ti", "3b", 0, 0, 0.5], ["Te", "6c", 0, 0, 0.2467], ["Te", "18h", 0.1639, 0.8361, 0.0885]], "relaxed_in": "r²SCAN+rVV10", "before_relaxation": {"source": "a calculated one from the Alexandria database", "space_group": "R-3m", "cell": {"a": 7.944, "c": 20.363}, "sites": [["Zr", "3a", 0, 0, 0], ["Zr", "9e", 0.5, 0, 0], ["Ti", "3b", 0, 0, 0.5], ["Te", "6c", 0, 0, 0.2456], ["Te", "18h", 0.1638, 0.8362, 0.0901]]}}, "notes_on_the_results": {"notes": ["Through its 6 Te, Zr1 shares edges with 6 Zr, and corners with 6 Ti. Through its 6 Te, Zr2 shares edges with 6 Zr and 2 Ti. Through its 6 Te, Ti shares edges with 6 Zr, and corners with 6 Zr.", "The crystal lies 53 meV per atom above another structure of this formula, one built by analogy with a form of LiZr₄Te₈, in space group C2/m. That structure has a formation energy of −1.052 eV per atom and 28.2 Å³ per atom, and is listed with 13 atoms in its primitive cell. On its own mesh of k-points, that structure's gap is zero in r²SCAN+rVV10 (a full calculation may find another magnetic order, and a gap that differs by about 1 eV)."], "on_the_method": {"known_error": "On compounds with a large volume per atom in our tests, it missed measured formation enthalpies by 0.06 eV per atom and volumes by 1.7% on average. Its competing phases and elements may have used any of our builds. Put on one zero, their energies agreed within 0.13 meV per atom in nine of ten, but about one magnetic run in fifty ended in another state."}}, "run_times": {"relaxation_and_ground_state": ["The learned potential PET-MAD, first guess at the structure, which DFT may not use (13 atoms): 12 s on 4 vCPUs (AMD EPYC).", "r²SCAN+rVV10 single point, 3 runs (13 atoms): from 20 s (5×5×5 k-mesh, light settings) to 35 s (4×4×4 k-mesh, spin-polarised, light settings) on 4 vCPUs (Intel Xeon), summing to 76 s.", "r²SCAN+rVV10 single point, 14 runs (spin-polarised): from 9 s (13 atoms, 128 k-points, light settings) to 73 s (26 atoms, 200 k-points) on 16 vCPUs (Intel Xeon), summing to 7.5 min.", "r²SCAN+rVV10 relaxation, 4 runs (spin-polarised): from 29 s (13 atoms, 5×5×5 k-mesh, 5 steps) to 4.2 min (26 atoms, 64 k-points, 6 steps) on 16 vCPUs, summing to 9.7 min.", "r²SCAN+rVV10 single point with band energies (26 atoms, 200 k-points, bands at 56 k-points, spin-polarised): 3.1 min on 16 vCPUs (Intel Xeon).", "r²SCAN+rVV10 single point with density of states (26 atoms, 32 k-points, 256-point k-mesh for the density of states, spin-polarised): 51 s on 16 vCPUs (Intel Xeon).", "r²SCAN+rVV10+SOC single point with density of states (26 atoms, 32 k-points, 256-point k-mesh for the density of states): 3.0 min on 16 vCPUs (Intel Xeon).", "Together these used 6.6 vCPU-hours."]}}